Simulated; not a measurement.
{"formula": "AcScF6", "space_group": "R-3", "property": "point defect", "of": {"defect": "interstitial H"}, "method": {"name": "DD-RSH-CAM supercell at one k-point, with the atoms held where r²SCAN left them after a search in PBEsol, and corrected for its size", "program": "VASP 6.6.1, with our DFT code for the band gap and the permittivities, and pydefect 0.10.1 for the correction", "known_error": "Hydrogen's levels were 0.13 eV from measured ones on average in eight semiconductors, though in wide gaps it came out deep where a shallow state is also seen."}, "notes": ["Charges from +1 to −1 were calculated, in a supercell of 48 atoms whose images lie 10.6 Å apart. There, at one mean-value k-point, away from Γ, VASP relaxed ten defect structures with PBEsol, and then, with r²SCAN, the best at each charge that the defect held. A relaxation stops, often at its first step in the second functional, once it is predicted to gain under 4 meV more in the first or 8 meV in the second, and that gain is counted. One that runs out of steps may have up to 50 meV left. The size correction (after Kumagai and Oba) uses a static permittivity of 6.7 to 7.2 by axis.", "Only its likeliest places were calculated, so a lower one may have been missed. Only the nearest neighbours are listed, so longer bonds may be left out.", "In our tests on seven alkali halides, DD-RSH-CAM's gap was within 0.45 eV of the measured one in five, and 0.8 and 1.3 eV too wide in the two fluorides. So this gap may be too wide, and levels may lie nearer one edge or both than is given.", "The remaining notes are on the crystal's structure and ground state.", "The gap of a halide in r²SCAN is typically 25 to 35% too narrow, by our tests."], "caution": "Some of these results are doubtful; see the notes after them.", "structure": {"cell": {"a": 6.074, "c": 15.434}, "sites": [["Sc", "3a", 0, 0, 0], ["Ac", "3b", 0, 0, 0.5], ["F", "18f", 0.0327, 0.4415, 0.7424]], "relaxed_in": "r²SCAN", "starting_structure": "a calculated one from the Alexandria database"}, "values": {"host_band_gap_eV": 13.42, "stable_charges": [1, -1], "transition_levels": [{"charges": "+1/-1", "above_valence_band_eV": 9.57, "below_conduction_band_eV": 3.84}]}, "ground_state": {"method": "r²SCAN", "program": "our DFT code", "energy_above_hull_meV_per_atom": 115, "magnetic_order": "none"}, "notes_on_the_results": {"notes": ["VASP then ran DD-RSH-CAM on three of the defect's structures and on the perfect cell, with the atoms held. Those are the states that were stable in r²SCAN or might become so, and the hybrid hasn't tested any other charge. The valence-band top is the perfect cell's highest level, moved by r²SCAN's step from its k-point to the true top, and the gap of 13.4 eV is DD-RSH-CAM's by our DFT code. These values leave out spin–orbit coupling, which narrows the ground state's gap by 0.09 eV. DD-RSH-CAM's share of exact exchange falls from 100% at short range to 50% at long range, which is the inverse of the crystal's electronic permittivity, and is half way between at 0.4 Å.", "As the Fermi level rises through the gap, the defect's charge goes from +1 to −1. (+1/−1) lies 9.57 eV above the valence-band top and 3.84 eV below the conduction-band bottom. It takes more than one electron at once (negative U), and there the charge 0 lies 0.55 eV higher.", "Counting from the valence-band top, the study from r²SCAN's energies, in HSE06's gap of 9.0 eV, has (+1/−1) at 6.23 eV. That puts (+1/−1) 2.81 eV below HSE06's conduction-band bottom.", "At a charge of +1, it has 2 F at 1.16 Å, and 2 F atoms have moved 0.7 Å towards it. At a charge of −1, it has 1 Sc at 2.14 Å, 2 F at 2.44 to 2.47 Å and 2 Ac at 2.76 to 2.85 Å, and one F atom has moved 1.1 Å away from it.", "At a charge of +1, DD-RSH-CAM leaves a force of 1.1 eV/Å, net of any in the perfect cell, on an atom, so that state might gain up to some tenths of an eV by relaxing.", "At a charge of −1 at least one starting structure didn't settle, or rearranged the whole cell, and is left out."]}, "run_times": {"this_property": ["Our DFT code, r²SCAN DFPT permittivity and Born charges with their ground state (8 atoms, 4×4×4 k-mesh): 44 s on 16 vCPUs (Intel Xeon).", "Our DFT code, RPA@r²SCAN dielectric matrix at one q-point with its ground state (8 atoms, 4 k-points, 686 empty bands, 150 eV screening cutoff): 18 s on 16 vCPUs (Intel Xeon).", "Our DFT code, DD-RSH-CAM single point (8 atoms, 3×3×3 k-mesh): 14 s on 16 vCPUs (Intel Xeon).", "Our DFT code, DD-RSH-CAM's screened stand-in single point with band energies (8 atoms, 3×3×3 k-mesh, bands at 4 k-points): 59 s on 16 vCPUs (Intel Xeon).", "Our DFT code, r²SCAN single point (8 atoms, 4×4×4 k-mesh): 4 s on 4 vCPUs (AMD EPYC).", "Our DFT code, HSE06 single point with band energies (8 atoms, 3×3×3 k-mesh, bands at 4 k-points): 77 s on 16 vCPUs (Intel Xeon).", "Our DFT code, r²SCAN single point with band energies (8 atoms, 5×5×5 k-mesh, bands at 4 k-points): 10 s on 4 vCPUs (AMD EPYC).", "Our DFT code, r²SCAN DFPT Γ-point phonons, permittivity and Born charges with their ground state (8 atoms, 4×4×4 k-mesh): 92 s on 16 vCPUs (Intel Xeon).", "pydefect, finite-size charge corrections, 12 runs: 1 to 3 s each on 4 vCPUs, summing to 23 s.", "Its runs, timed or not, include those on the perfect crystal, and the semilocal search for the defect's structures."]}}